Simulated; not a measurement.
{"reaction": "Si3H8 + H2O → SiH2(SiH3)(OH) + SiH4", "what": "Exchange of SiH3 in trisilane with H2O, in the gas", "ligands": {"SiH3": "silyl", "OH": "hydroxo"}, "about": "Each species is calculated as one uncharged molecule in vacuum, in its lowest form found, whatever its form in a real solid, liquid or vapour. Molecules are chosen to fill series, and some have never been made.", "series": ["Exchange of X in SiH2X2 with H2O, in the gas", "Exchange of SiH3 in SiH2(SiH3)2 with a co-reactant, in the gas"], "method": {"program": "The DFT code, in Gaussian basis sets, with all electrons and scalar relativity (X2C).", "structures": "Shapes, conformers and spins were searched with the learned potential OrbMol-v2. The lowest few of each spin were then relaxed in PBE0-D3(BJ), which also gave the harmonic vibrations. That used x2c-TZVPPall on C and H, and the energies' basis on other atoms.", "energies": "Single points on those structures, each with a search for lower electronic states, in x2c-TZVPPall (quadruple zeta from K on) with added diffuse functions, and with no counterpoise correction. Open shells are unrestricted, and so is a singlet where that lowers it. Each species has the spin that is lowest in ωB97M-V, which is the main method. ωB97M(2) is a double hybrid.", "CCSD(T)": "On restricted Hartree–Fock orbitals, in x2c-TZVPPall, plus MP2's change on going to x2c-QZVPPall with added diffuse functions. Hf to Hg instead have cc-pwCVTZ-PP and cc-pwCVQZ-PP, with core potentials. The valence is correlated, with any shells just under it, and the rest is frozen. It isn't extrapolated to a complete basis.", "thermal_terms": "An ideal gas at 1 bar, of rigid rotors with PBE0-D3(BJ)'s unscaled harmonic vibrations. The entropy of modes under about 100 cm⁻¹ is damped by Grimme's formula. Only one conformer counts, so entropies and free energies of floppy molecules are rough. All the methods share these terms, and the spin–orbit shift.", "charges_and_bond_orders": "Intrinsic charges and spin populations come from the DFT code's own form of intrinsic atomic orbitals, and bond orders are Wiberg–Mayer indices in similar orbitals.", "spin_orbit_coupling": "Only degenerate radicals' first-order lowering is counted, from their PBE0 orbitals, or for a free atom from the DFT code's built-in PBE atom."}, "check_against_measurements": "This reaction counts as unchecked, as the check had too few cases like it. On 30 measured exchange enthalpies (nearly all the mean, per ligand, of replacing all of a centre's halides, methyls or hydrides with HF or water), ωB97M-V is off by a mean of 5 kJ/mol (11%), and passes the marks that were set beforehand.", "check_of_the_search": "Of 139 random reactions that were searched again, with 2.5 times the effort and other random starts, 0 of 263 species and 2 of 32 saddles came out over 4 kJ/mol lower. The largest fall in a barrier was 41 kJ/mol (13%). The reaction enthalpies moved by a mean of 0.1 kJ/mol (0.04%). That leaves out 1 whose repeat hadn't ended.", "products_less_reactants": {"enthalpy_at_298_K_kJ_per_mol": {"ωB97M-V": -75.4, "PBE0-D3(BJ)": -53.9, "r²SCAN-D4": -66.7, "ωB97M(2)": -75.6, "CCSD(T)": -72.5}, "agreement": "The 5 values agree on its sign. They span 22 kJ/mol, or 29% of ωB97M-V's.", "its_parts_kJ_per_mol": {"ωB97M-V electronic energy": -69.5, "spin–orbit shift": 0.0, "PBE0-D3(BJ) zero-point energy": -3.1, "heating to 298 K": -2.8}, "PBE0-D3(BJ)_entropy_at_298_K_J_per_mol_K": -7, "ωB97M-V_Gibbs_energy_at_1_bar_kJ_per_mol": {"298 K": -73, "500 K": -72, "700 K": -72}, "D3(BJ)_dispersion's_part_of_PBE0's_value_kJ_per_mol": 4.4}, "barrier": {"path": "One step, in the reactant's spin, in which one molecule of the co-reactant binds to the centre, and passes a hydrogen to the leaving ligand's donor atom. No other mechanism was searched, and one may be faster. Any complex of the two reactants isn't calculated here. Where a Lewis acid meets a base such as NH3 or H2O, the barrier from their complex can be higher by 100 kJ/mol or more.", "search": "It's the lowest found in 16 tries with the learned potential OrbMol-v2, refined in PBE0-D3(BJ). Only the potential's own saddle, which lies close by, was followed downhill to both sides.", "check_against_measurements": "This kind of step is unchecked, as the check had no such case. A check on 9 measured activation energies (of β-hydride elimination from alkyls of B, Al and Ga, and of the decay of SiH4, Si2H6 and GeH4) missed its marks, as only 5 gave a saddle in PBE0. With ωB97M-V added for such saddles, 9 of the same cases give one, and ωB97M-V is off by a mean of 10 kJ/mol (6.3%), and most on Si2H6, whose saddle lies under its products. Its changes between like molecules are 83% off, and too few are clear for a verdict.", "from_the_separate_reactants_to_the_saddle_without_tunnelling": {"enthalpy_at_298_K_kJ_per_mol": {"ωB97M-V": 156.8, "PBE0-D3(BJ)": 151.2, "r²SCAN-D4": 147.6, "ωB97M(2)": 166.9, "CCSD(T)": 170.8}, "agreement": "The 5 values agree on its sign. They span 23 kJ/mol, or 15% of ωB97M-V's.", "its_parts_kJ_per_mol": {"ωB97M-V electronic energy": 163.0, "spin–orbit shift": 0.0, "PBE0-D3(BJ) zero-point energy": -0.8, "heating to 298 K": -5.4}, "PBE0-D3(BJ)_entropy_at_298_K_J_per_mol_K": -144, "ωB97M-V_Gibbs_energy_at_1_bar_kJ_per_mol": {"298 K": 200, "500 K": 229, "700 K": 257}, "D3(BJ)_dispersion's_part_of_PBE0's_value_kJ_per_mol": -9.0}, "saddle_in_PBE0-D3(BJ)": {"imaginary_wavenumber_cm⁻¹": 429, "breaking": [{"bond": "O–H", "length_Å": 1.051, "order": 0.56}, {"bond": "Si–Si", "length_Å": 2.855, "order": 0.41}], "forming": [{"bond": "Si–H", "length_Å": 2.113, "order": 0.23}, {"bond": "Si–O", "length_Å": 1.852, "order": 0.47}], "moving_hydrogen's_intrinsic_charge_e": 0.33, "centre's_intrinsic_charge_e": 0.53, "atoms_Å": "Si 0.000 0.000 0.000; H -1.094 0.819 0.564; H 0.179 -1.138 0.972; Si 2.135 0.930 -0.122; H 2.120 2.324 -0.626; H 2.797 0.889 1.213; H 2.919 0.074 -1.053; Si -0.352 1.528 -2.386; H -1.422 1.550 -3.439; H 0.923 1.803 -3.122; H -0.604 2.743 -1.551; O -0.660 -1.235 -1.213; H -0.583 -0.535 -1.993; H -0.183 -2.072 -1.320"}}, "rates": {"method": "Transition-state theory for this one path, with no tunnelling or recrossing, for a free precursor molecule in 100 Pa of the co-reactant. It's capped where the step or its reverse would outrun the collisions of hard spheres 5 Å across. Where the two bind by over about 90 kJ/mol, most of the precursor can be held as their complex, and reacts more slowly than this. It's the forward rate alone, in the high-pressure limit, so a small molecule at a reactor's pressure can be far slower, and a surface far faster. The rates aren't checked against measurements, and an error of 10 kJ/mol changes one 8-fold at 300 °C. The methods share their entropies, whose error can be tenfold too, and isn't in the spread.", "200 °C": {"log10_of_the_rate_per_s": {"ωB97M-V": -14.8, "PBE0-D3(BJ)": -14.2, "r²SCAN-D4": -13.8, "ωB97M(2)": -16.0, "CCSD(T)": -16.4}, "spread_across_methods_in_powers_of_ten": 2.6, "in_ωB97M-V": {"set_by": "the saddle", "ΔH_kJ_per_mol": 157, "log10_of_the_prefactor_of_exp(−ΔH/RT)_per_s": 2.5}}, "300 °C": {"log10_of_the_rate_per_s": {"ωB97M-V": -11.7, "PBE0-D3(BJ)": -11.2, "r²SCAN-D4": -10.9, "ωB97M(2)": -12.7, "CCSD(T)": -13.0}, "spread_across_methods_in_powers_of_ten": 2.1, "in_ωB97M-V": {"set_by": "the saddle", "ΔH_kJ_per_mol": 157, "log10_of_the_prefactor_of_exp(−ΔH/RT)_per_s": 2.6}}, "400 °C": {"log10_of_the_rate_per_s": {"ωB97M-V": -9.5, "PBE0-D3(BJ)": -9.1, "r²SCAN-D4": -8.8, "ωB97M(2)": -10.3, "CCSD(T)": -10.6}, "spread_across_methods_in_powers_of_ten": 1.8, "in_ωB97M-V": {"set_by": "the saddle", "ΔH_kJ_per_mol": 158, "log10_of_the_prefactor_of_exp(−ΔH/RT)_per_s": 2.7}}}, "species": [{"species": "Si3H8", "name": "trisilane", "formula": "H8Si3", "spin": "singlet", "starts_relaxed": {"by the learned potential": 16, "by DFT, until clearly higher": 1}, "in_PBE0-D3(BJ)": {"bonds_to_the_centre": [{"ligand": "H", "count": 2, "distances_Å": {"Si–H": 1.489}, "bond_order": 0.97, "relaxed_force_constant_N_per_m": 275, "ligand's_intrinsic_charge_e": -0.09}, {"ligand": "SiH3", "count": 2, "distances_Å": {"Si–Si": 2.338}, "bond_order": 1.0, "relaxed_force_constant_N_per_m": 167, "ligand's_intrinsic_charge_e": 0.01}], "angles_degrees": {"H–Si–H": [108], "H–Si–Si": [110], "Si–Si–Si": [110]}, "centre's_charge_e": {"intrinsic": 0.15}, "dipole_moment_D": 0.09, "highest_filled_level_eV": -8.02, "orbital_gap_eV": 7.62, "zero_point_energy_kJ_per_mol": 173.0, "entropy_at_298_K_J_per_mol_K": 343, "strongest_harmonic_infrared_bands_[cm⁻¹,km/mol]": [[705, 263], [865, 288], [878, 174], [941, 164], [2220, 412]], "atoms_Å": "Si 0.000 0.000 0.000; H -1.119 0.179 0.966; H 0.279 -1.458 -0.119; Si 1.903 1.103 0.793; H 1.623 2.557 0.923; H 2.318 0.576 2.120; H 3.026 0.922 -0.165; Si -0.622 0.854 -2.085; H -1.834 0.170 -2.609; H 0.488 0.667 -3.057; H -0.907 2.308 -1.968"}}, {"species": "H2O", "name": "water", "formula": "H2O", "smiles": "O", "spin": "singlet"}, {"species": "SiH2(SiH3)(OH)", "name": "hydroxy(silyl)silane", "formula": "H6OSi2", "spin": "singlet", "starts_relaxed": {"by the learned potential": 24, "by DFT, until clearly higher": 2}, "in_PBE0-D3(BJ)": {"bonds_to_the_centre": [{"ligand": "H", "count": 2, "distances_Å": {"Si–H": 1.492}, "bond_order": 0.91, "relaxed_force_constant_N_per_m": 271, "ligand's_intrinsic_charge_e": -0.15}, {"ligand": "SiH3", "count": 1, "distances_Å": {"Si–Si": 2.337}, "bond_order": 0.98, "relaxed_force_constant_N_per_m": 172, "ligand's_intrinsic_charge_e": -0.02}, {"ligand": "OH", "count": 1, "distances_Å": {"Si–O": 1.655}, "bond_order": 0.8, "relaxed_force_constant_N_per_m": 444, "ligand's_intrinsic_charge_e": -0.46}], "angles_degrees": {"H–Si–H": [107], "H–Si–O": [111], "H–Si–Si": [111], "O–Si–Si": [107]}, "centre's_charge_e": {"intrinsic": 0.77}, "dipole_moment_D": 1.25, "highest_filled_level_eV": -8.17, "orbital_gap_eV": 7.47, "zero_point_energy_kJ_per_mol": 145.3, "entropy_at_298_K_J_per_mol_K": 320, "strongest_harmonic_infrared_bands_[cm⁻¹,km/mol]": [[780, 304], [860, 250], [2179, 225], [2220, 200], [3931, 98]], "atoms_Å": "Si 0.000 0.000 0.000; H -1.279 -0.347 0.685; H 0.990 0.310 1.072; Si -0.296 1.847 -1.402; H 0.984 2.221 -2.058; H -1.310 1.557 -2.449; H -0.768 2.998 -0.587; O 0.524 -1.248 -0.951; H 0.696 -2.090 -0.531"}}, {"species": "SiH4", "name": "silane", "formula": "H4Si", "smiles": "[SiH4]", "spin": "singlet"}], "run_times": ["search over shapes, conformers and spins, with the learned potential OrbMol-v2, 4 runs (3 to 11 atoms): 10 to 20 s each on 4 vCPUs (AMD EPYC).", "PBE0-D3(BJ) relaxations and vibrations, in the DFT code, 4 runs (3 to 11 atoms): 7 to 45 s each on 4 vCPUs (AMD EPYC).", "single points in four functionals, with PBE0's charges and bond orders, in the DFT code, 5 runs (3 to 14 atoms): 12 to 84 s each on 4 vCPUs (AMD EPYC).", "CCSD(T) in a triple-zeta basis, and MP2 in a quadruple-zeta one, in the DFT code, 2 runs (9 to 11 atoms): 8 to 22 s each on 8 vCPUs (AMD EPYC).", "CCSD(T) in a triple-zeta basis, and MP2 in a quadruple-zeta one, in the DFT code, 2 runs (3 to 5 atoms): 3 to 5 s each on 4 vCPUs (AMD EPYC).", "search for the saddle point, with the learned potential OrbMol-v2 (14 atoms): 212 s on 4 vCPUs (AMD EPYC).", "PBE0-D3(BJ) saddle search and vibrations, in the DFT code (14 atoms): 97 s on 4 vCPUs (AMD EPYC).", "CCSD(T) in a triple-zeta basis, and MP2 in a quadruple-zeta one, in the DFT code (14 atoms): 31 s on 16 vCPUs (AMD EPYC)."]}